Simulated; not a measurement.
{"formula": "Mg2AuZn", "space_group": "Cmcm", "property": "Mössbauer parameters", "of": {"nucleus": "197Au"}, "method": {"name": "r²SCAN", "program": "dft", "known_error": "Those of linear gold(I) were 11 to 38% too small, and those of square-planar gold(III) up to 1.9 mm/s off, most of all where the measured one is near zero."}, "notes": ["Spin–orbit coupling is left out, which can move the gradients at and beside Au. In our tests it moved some heavy elements' by next to nothing, and Bi's in Bi₂Se₃ by over half.", "The line was fitted to shifts from −1.47 to +2.45 mm/s, so one outside that range may be further off."], "caution": "The crystal's structure or ground state is in some doubt; see the notes after the results.", "structure": {"cell": {"a": 8.246, "b": 6.938, "c": 5.006}, "sites": [["Mg", "8g", 0.1846, 0.3457, 0.25], ["Au", "4c", 0, 0.6711, 0.25], ["Zn", "4a", 0, 0, 0]], "relaxed_in": "r²SCAN", "starting_structure": "a guess, made by putting other elements into another crystal's structure, and relaxing or resizing it with learned potentials"}, "values": {"sites": {"Au": {"isomer_shift_mm_per_s": null, "quadrupole_splitting_mm_per_s": 0.63, "Vzz_1e21_V_per_m2": 5.87, "asymmetry": 0.15, "Vzz_axis": "along c"}}}, "ground_state": {"method": "r²SCAN", "program": "dft", "energy_above_hull_meV_per_atom": 5, "magnetic_order": "none"}, "notes_on_the_results": {"notes": ["The parameters are for atoms at rest. Velocities are for the γ ray of 77.3 keV. The splitting has the sign of eQVzz, for the ground level's tabulated quadrupole moment Q of +547 mb (Stone, IAEA, INDC(NDS)-0833, 2021).", "At Au the isomer shift comes out as +4.18 mm/s.", "By Löwdin's projections in the DFT code, Au's d orbitals hold 9.80 electrons, and dxy + dx²−y² − (dxz + dyz)/2 − dz² is 0.00, with z along the axis of Vzz. These counts move charge from anions to cations, so they compare only between sites with like neighbours, and to about 0.03 electron. A positive imbalance makes Vzz more positive, but uneven p orbitals, which aren't counted, often outweigh it.", "The isomer shift is against a source in Pt, from the density at the nucleus by a straight line that is fitted to the measured shifts of 12 sites. It misses those by nearly a fifth of their range, so the shift isn't given as a value.", "The remaining notes are on the crystal's structure and ground state.", "Learned potentials relaxed some other structures of this formula and put them higher, and DFT didn't calculate them, so one may still be lower."]}, "run_times": {"this_property": ["r²SCAN single point with electric field gradients (8 atoms, 2,704 k-points): 2.2 min on 4 vCPUs (Intel Xeon).", "r²SCAN single point with electric field gradients on a coarser k-mesh as a check (8 atoms, 1,296 k-points): 20 s on 4 vCPUs (Intel Xeon).", "r²SCAN single point (8 atoms, 588 k-points): 19 s on 4 vCPUs (AMD EPYC).", "Together these used 12 vCPU-minutes."]}}